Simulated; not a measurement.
{"material": "amorphous Zr₆₄Y₃₆ oxynitride with 20% N", "nominal_atomic_percent": {"N": 12.47, "O": 49.86, "Y": 13.56, "Zr": 24.11}, "how_its_cells_were_made": "The learned potential PET-MAD-S 1.6 cooled 6 melts of about 100 atoms (starting temperature 4200 to 4400 K) at 92 to 290 K/ps, with its pressure corrected to DFT's, to 45% of their starting temperature, and then to 300 K in a few ps. VASP, in r²SCAN+rVV10 without spin, then relaxed each glass's atoms and volume at 0 K. Springs kept the hot anions from pairing. So fast a quench leaves more disorder than a real glass has, and the composition may really crystallise or unmix.", "cell": "Number 6 of 6. One cell's values scatter about the glass's.", "atoms_in_the_cell": {"N": 13, "O": 50, "Y": 13, "Zr": 25}, "structure": {"method": "A learned potential's quench, last relaxed in r²SCAN+rVV10 by our DFT code.", "cubic_cell_side_angstrom": 11.267, "positions_angstrom": {"N": [[6.59, 9.71, 1.1], [1.84, 7.71, 6.86], [6.9, 9.61, 9.67], [4.14, 1.41, 0.07], [6.99, 9.18, 7.0], [10.51, 8.73, 4.67], [4.13, 4.28, 11.0], [9.93, 9.35, 7.38], [2.23, 7.42, 3.59], [1.92, 3.57, 9.28], [2.49, 5.11, 5.38], [4.9, 10.98, 3.14], [4.17, 4.82, 2.86]], "O": [[1.93, 6.49, 9.52], [10.13, 6.08, 5.78], [0.93, 11.23, 7.29], [2.39, 10.75, 5.19], [7.53, 0.54, 7.29], [3.7, 9.57, 10.42], [9.58, 10.33, 1.65], [4.86, 8.09, 4.56], [11.25, 5.46, 11.24], [2.02, 1.17, 1.69], [10.53, 2.42, 0.16], [1.64, 3.97, 1.59], [4.87, 6.54, 6.68], [3.99, 9.89, 7.73], [2.89, 10.1, 1.59], [2.65, 6.3, 1.04], [7.51, 6.65, 7.7], [9.24, 7.23, 2.14], [1.1, 9.06, 9.36], [2.67, 0.94, 9.01], [5.52, 1.36, 8.88], [11.04, 3.73, 7.52], [6.26, 6.58, 10.85], [2.27, 2.25, 6.67], [4.52, 7.41, 9.32], [3.42, 1.97, 4.01], [0.67, 10.54, 3.21], [10.65, 2.26, 2.94], [7.45, 6.17, 4.79], [7.54, 0.95, 4.46], [0.53, 8.31, 1.11], [6.61, 5.93, 2.0], [10.17, 0.51, 5.36], [5.87, 2.4, 2.55], [7.3, 9.0, 4.25], [8.81, 7.18, 10.27], [10.71, 6.52, 8.23], [8.3, 3.51, 6.09], [5.59, 3.25, 5.24], [4.62, 7.93, 1.49], [7.54, 3.91, 8.76], [0.67, 0.01, 10.75], [8.57, 4.35, 0.32], [11.23, 5.48, 3.25], [9.68, 9.5, 10.04], [10.33, 1.26, 8.89], [4.87, 0.86, 6.26], [7.85, 0.9, 11.24], [4.58, 3.77, 7.75], [8.74, 4.31, 3.26]], "Y": [[3.56, 2.85, 1.79], [10.51, 4.02, 1.62], [6.61, 2.56, 7.22], [5.94, 0.76, 1.11], [8.35, 10.42, 5.69], [6.45, 4.48, 3.6], [9.08, 4.96, 7.45], [8.85, 2.57, 10.2], [1.33, 5.28, 7.7], [9.27, 2.34, 4.55], [11.09, 7.41, 10.32], [5.69, 5.65, 8.69], [11.11, 0.8, 1.46]], "Zr": [[1.9, 4.87, 10.91], [2.74, 0.06, 3.23], [0.3, 10.48, 5.28], [3.04, 0.24, 7.0], [9.36, 6.1, 3.93], [6.04, 10.74, 8.09], [2.47, 8.16, 1.76], [3.23, 7.11, 5.44], [6.45, 7.59, 5.83], [5.58, 1.27, 4.31], [8.06, 6.19, 0.58], [8.29, 8.44, 8.53], [2.66, 11.26, 11.07], [5.79, 9.13, 2.96], [5.44, 8.57, 10.83], [10.98, 7.75, 6.56], [8.25, 10.23, 0.04], [3.96, 2.63, 9.58], [11.01, 10.56, 8.93], [3.6, 3.42, 5.72], [2.84, 8.32, 8.7], [10.54, 8.86, 2.58], [2.02, 5.38, 3.19], [4.72, 5.78, 1.12], [0.8, 2.18, 8.25]]}}, "density": {"method": "The volume that VASP's r²SCAN+rVV10 gave after the learned potential's quench.", "known_error": "It was 4% from the measured density (root mean square) in 45 oxide glasses and dense films.", "g_per_cm3": 5.13}, "thermal_conductivity": {"method": "Calculated by the harmonic theory of Allen and Feldman, in r²SCAN+rVV10 without spin, by our plane-wave PAW DFT code. That relaxed the cell's atoms again at its volume, to 0.003 eV/Å, and found its force constants by perturbation theory, at 500 eV and Γ. They were interpolated to 4×4×4 wavevectors, with the long-ranged forces of the Born charges. A mode's diffusivity sums its couplings to the others by the heat flux, and we gave that sum's delta function a Gaussian's standard deviation of 1 meV, which is four spacings of the lower half of the modes. The modes have Bose–Einstein statistics, and the structure is frozen at every temperature. Anharmonicity, the long free paths of sound waves, any electrons' heat and a film's interfaces are left out.", "known_error": "It usually reads low, and it failed its check on films. For about 55 bulk oxide glasses at room temperature, it gave a median 0.8 of the measured value, and 0.65 to 1.1 for eight in ten. About a quarter of those were measured as diffusivities, which we multiplied by our own heat capacities. For 19 oxide and nitride films the median was 0.8 too, but that range was 0.5 to 1.6, and it predicted the changes between one laboratory's films no better than assuming none. In–Zn and In–Ga–Zn oxides read 0.45 to 0.75, and no oxide of Hf or Zr could be checked. Other temperatures are nearly unchecked, and the cold values can be much lower still, as Si₃N₄'s was at 100 K.", "at_300_k_w_per_m_k": 0.938, "along_x_y_and_z_at_300_k_w_per_m_k": [0.92, 0.945, 0.948], "by_temperature_w_per_m_k": {"100 K": 0.49, "150 K": 0.673, "200 K": 0.797, "250 K": 0.881, "300 K": 0.938, "400 K": 1.01, "500 K": 1.04, "600 K": 1.07}}, "dielectric_response": {"method": "Perturbation theory in r²SCAN+rVV10 by our DFT code, on a shifted 2×2×2 mesh, with the ions' part from the harmonic modes at Γ. One soft mode can dominate that part in a cell.", "known_error": "These weren't themselves checked against measurements. In 356 oxide cells both constants were a median 2% above those of a method in VASP, whose static constant erred by about 25% against measured oxides. That one was 1.6 to 1.8 times too high for five of nine films with much La or Zr, and only 0.4 to 0.6 of the four highest measured constants, those of Nb₂O₅, SrTa₂O₆, LaLuO₃ and a bismuth borate.", "electronic_dielectric_constant": 4.81, "static_dielectric_constant": 19.1, "mean_born_charges_e": {"N": -3.21, "O": -2.6, "Y": 3.81, "Zr": 4.89}}, "notes_on_the_results": {"remarks": ["1 of the 6 melts showed Bragg peaks at first, and ended amorphous only when cooled again, faster."]}, "run_times": ["r²SCAN+rVV10 relaxation, perturbation theory with a field and Allen–Feldman sums in our DFT code (101 atoms): 536 s on 16 vCPUs (AMD EPYC)."]}